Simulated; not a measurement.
{"formula": "CaCu2Al3", "space_group": "P6/mmm", "property": "Bader charges", "method": {"name": "r²SCAN, with Bader's analysis of the density", "program": "our DFT code", "known_error": "In our tests on over 100 crystals, our DFT code's and VASP's mean charges of an element differed by 0.01 e in the median, and by about 0.3 e at most, in perchlorates, where our DFT code's match a calculation with all the electrons."}, "notes": ["A Bader charge is not an oxidation state: in a salt it's usually smaller, and in an alloy it also counts how the atoms share the space.", "Our own script averages the atoms' charges, and gives any maximum of the density on a bond between two like atoms of a non-metal or metalloid to those atoms.", "Electrons between the atoms, as in an electride, count as an atom's unless the density has a maximum there."], "structure": {"cell": {"a": 5.384, "c": 4.047}, "sites": [["Ca", "1a", 0, 0, 0], ["Cu", "2c", "1/3", "2/3", 0], ["Al", "3g", 0.5, 0, 0.5]], "relaxed_in": "r²SCAN", "starting_structure": "a calculated one from the Alexandria database"}, "values": {"mean_charges_e": {"Ca": 1.36, "Cu": -1.61, "Al": 0.62}, "mean_basin_volumes_Å3": {"Ca": 13.8, "Cu": 21.5, "Al": 14.9}}, "ground_state": {"method": "r²SCAN", "program": "our DFT code", "energy_above_hull_meV_per_atom": 0, "magnetic_order": "none"}, "run_times": {"this_property": ["Our DFT code, r²SCAN single point with Bader charges (6 atoms, 972 k-points): 14 s on 4 vCPUs (AMD EPYC)."]}}